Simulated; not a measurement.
{"formula": "Mg2PtSi2", "space_group": "P4/mbm", "property": "orbital make-up of the electronic states", "method": {"name": "r²SCAN, with Löwdin's projections of the states", "program": "our DFT code", "known_error": "In our tests on 61 crystals, our DFT code and VASP agreed within 0.05 eV on a centre and 1 point on a share nine times in ten, but another choice of orbitals often changes a share by 10 to 60% of itself, and typically moves a centre by 0.1 eV, or by 0.3 for an early metal's d and 0.7 for a metal's p."}, "notes": ["Our DFT code projects the states on free atoms' orbitals, made orthogonal by Löwdin's method, and our own script averages over energy, so counts and shares are approximate.", "A shell's centre is the mean energy of the middle 80% of its filled states, over all its element's atoms, and its marks are the means around their 10% and 90% points. Its count includes its share of the bonds, so a formally empty shell has one too.", "Energies are from the Fermi level, and states are counted down to −12 eV, or −17 for Si 3p. A shell may have gaps between its marks, so its centre is a mean and needn't be a level. Weight in a distant band can pull a mark far out, and the centre too.", "Densities of states are of both spins, and are converged to about 5%, except beside narrow peaks and in dips. Those at the Fermi level are averaged over about 0.1 eV, so beside a steep edge they take in its tail.", "These states are calculated without spin–orbit coupling, which would split Pt 5d."], "caution": "Some of these results are doubtful; see the notes after them.", "values": {"filled_shells": {"Pt 5d": {"electrons_per_atom": 9.1, "centre_eV": -4.8, "lower_mark_eV": -6.9, "upper_mark_eV": -3.0}, "Si 3p": {"electrons_per_atom": 3.5, "centre_eV": -4.27, "lower_mark_eV": -8.0, "upper_mark_eV": -1.5}}, "states_at_the_fermi_level_per_eV_per_atom": 0.3, "mean_states_per_eV_per_atom_in_ranges_from_the_fermi_level": {"−1.5 to 0 eV": 0.16, "−0.3 to 0 eV": 0.24, "0 to 0.3 eV": 0.28, "0 to 1.5 eV": 0.33}, "shares_at_the_fermi_level_percent": {"Si 3p": 28, "Pt 5d": 12, "the rest": 60}, "states_at_the_fermi_level_per_eV_per_atom_of_its_element": {"Pt 5d": 0.18, "Si 3p": 0.21}}, "structure": {"cell": {"a": 6.211, "c": 4.334}, "sites": [["Mg", "4g", 0.1754, 0.6754, 0], ["Pt", "2b", 0, 0, 0.5], ["Si", "4h", 0.3664, 0.8664, 0.5]], "relaxed_in": "r²SCAN", "starting_structure": "a calculated one from the Alexandria database"}, "ground_state": {"method": "r²SCAN", "program": "our DFT code", "energy_above_hull_meV_per_atom": 28, "magnetic_order": "none"}, "notes_on_the_results": {"notes": ["Within 1.5 eV of the Fermi level the density of states, per eV and atom and averaged over about 0.1 eV, is highest (0.42) at +0.80 eV. Within 1.5 eV of the Fermi level it is lowest (0.12) at −0.70 eV.", "The rest of the states lies in shells that aren't named, such as most elements' outer s, or in no orbital, as between the atoms. At the Fermi level it is so large that the named shells are a poor description. Most metals' empty p shells aren't projected on, so their neighbours' counts and shares take in part of that weight.", "The remaining notes are on the crystal's structure and ground state.", "Another structure of this formula, one from OQMD in space group C2/m, lies 19 meV per atom below the crystal."]}, "run_times": {"this_property": ["Our DFT code, r²SCAN single point with density of states (10 atoms, 288 k-points, 1,815-point k-mesh for the density of states): 11 s on 16 vCPUs (AMD EPYC)."]}}